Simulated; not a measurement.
{"formula": "NbPdAu2", "space_group": "P4/mmm", "property": "Mössbauer parameters", "of": {"nucleus": "197Au"}, "method": {"name": "r²SCAN", "program": "dft", "known_error": "Those of linear gold(I) were 11 to 38% too small, and those of square-planar gold(III) up to 1.9 mm/s off, most of all where the measured one is near zero."}, "notes": ["Spin–orbit coupling is left out, which can move the gradients at and beside Au. In our tests it moved some heavy elements' by next to nothing, and Bi's in Bi₂Se₃ by over half.", "The line was fitted to shifts from −1.47 to +2.45 mm/s, so one outside that range may be further off."], "values": {"sites": {"Au": {"isomer_shift_mm_per_s": null, "quadrupole_splitting_mm_per_s": -1.19, "Vzz_1e21_V_per_m2": -11.3, "asymmetry": 0, "Vzz_axis": "along c"}}}, "structure": {"cell": {"a": 2.884, "c": 8.035}, "sites": [["Nb", "1a", 0, 0, 0], ["Pd", "1b", 0, 0, 0.5], ["Au", "2h", 0.5, 0.5, 0.2535]], "relaxed_in": "r²SCAN", "starting_structure": "a calculated one from the Alexandria database"}, "ground_state": {"method": "r²SCAN", "program": "dft", "energy_above_hull_meV_per_atom": 85, "magnetic_order": "none"}, "notes_on_the_results": {"notes": ["The parameters are for atoms at rest. Velocities are for the γ ray of 77.3 keV. The splitting has the sign of eQVzz, for the ground level's tabulated quadrupole moment Q of +547 mb (Stone, IAEA, INDC(NDS)-0833, 2021).", "At Au the isomer shift comes out as +2.84 mm/s.", "By Löwdin's projections in the DFT code, Au's d orbitals hold 9.60 electrons, and dxy + dx²−y² − (dxz + dyz)/2 − dz² is +0.04, with z along the axis of Vzz. These counts move charge from anions to cations, so they compare only between sites with like neighbours, and to about 0.03 electron. A positive imbalance makes Vzz more positive, but uneven p orbitals, which aren't counted, often outweigh it.", "The isomer shift is against a source in Pt, from the density at the nucleus by a straight line that is fitted to the measured shifts of 12 sites. It misses those by nearly a fifth of their range, so the shift isn't given as a value."]}, "run_times": {"this_property": ["r²SCAN single point with electric field gradients (4 atoms, 14,580 k-points): 77 s on 4 vCPUs (Intel Xeon).", "r²SCAN single point with electric field gradients on a coarser k-mesh as a check (4 atoms, 5,488 k-points): 70 s on 4 vCPUs (Intel Xeon).", "r²SCAN single point (4 atoms, 3,072 k-points): 25 s on 4 vCPUs (Intel Xeon).", "Together these used 11 vCPU-minutes."]}}